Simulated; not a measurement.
{"formula": "Zr2Rh3Zn2", "space_group": "C2/m", "property": "Bader charges", "method": {"name": "r²SCAN, with Bader's analysis of the density", "program": "our DFT code", "known_error": "In our tests on over 100 crystals, our DFT code's and VASP's mean charges of an element differed by 0.01 e in the median, and by about 0.3 e at most, in perchlorates, where our DFT code's match a calculation with all the electrons."}, "notes": ["Sites are numbered by element in the order of the structure's list, and are given only where an element's atoms differ by 0.05 e or more.", "A Bader charge is not an oxidation state: in a salt it's usually smaller, and in an alloy it also counts how the atoms share the space.", "Our own script averages the atoms' charges, and gives any maximum of the density on a bond between two like atoms of a non-metal or metalloid to those atoms.", "Electrons between the atoms, as in an electride, count as an atom's unless the density has a maximum there."], "structure": {"cell": {"a": 7.894, "b": 4.519, "c": 7.476, "beta": 121.08}, "sites": [["Zr", "4i", 0.2488, 0, 0.8292], ["Rh", "2a", 0, 0, 0], ["Rh", "4i", 0.461, 0, 0.2602], ["Zn", "4i", 0.1987, 0, 0.3985]], "relaxed_in": "r²SCAN", "starting_structure": "a calculated one from the Alexandria database"}, "values": {"mean_charges_e": {"Zr": 1.68, "Rh": -1.13, "Zn": 0.01}, "charges_of_unlike_sites_e": {"Rh1": -1.06, "Rh2": -1.16}, "mean_basin_volumes_Å3": {"Zr": 13.2, "Rh": 19.8, "Zn": 14.2}}, "ground_state": {"method": "r²SCAN", "program": "our DFT code", "energy_above_hull_meV_per_atom": 76, "magnetic_order": "none"}, "run_times": {"this_property": ["Our DFT code, r²SCAN single point with Bader charges (7 atoms, 768 k-points): 44 s on 4 vCPUs (Intel Xeon)."]}}